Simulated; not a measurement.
{"material": "amorphous Zr₀.₆Mg₀.₄O₁.₃₇N₀.₁₅ on InGaAs₂", "family": "amorphous insulators on silicon, germanium and other cubic channels", "design": {"channel": "InGaAs2", "host": "Zr", "guest": "Mg", "share": 0.4, "nitrogen": 0.1}, "what": "one periodic stack of amorphous Zr₀.₆Mg₀.₄O₁.₃₇N₀.₁₅ and InGaAs₂(001), with two interfaces", "formula": "Ga24In24Mg24Zr36As40N10O93", "method": "A stack is periodic, with two abrupt interfaces on InGaAs₂(001), and has no native oxide, interlayer, hydrogen or fixed charge. Both of the channel's faces end in Ga and In. The insulator has just enough extra anions to take the electrons of the faces' cut bonds. The channel is an unstrained, ordered cell of eight atoms, and not a random alloy. The insulator was melted and quenched between the faces by the learned potential PET-MAD, with every mass set to 25 u, under restraints that keep the channel whole, its back bonds free of anions, the anions apart and the film unpolarised. Then r²SCAN relaxed it for up to about eight steps at one k-point, with the channel's inner planes held, and lined up the two sides by the potentials at their atoms. The insulator's edges are medians over 6 cells of the glass alone, which PET-MAD quenched and r²SCAN relaxed. They are from PBE0 with 1/ε∞ of exact exchange, in one snapshot of PET-MAD's zero-point and 300 K vibrations. The channel's edges are HSE06's at r²SCAN's lattice, with the valence edge raised as spin–orbit coupling raises r²SCAN's. The code is our DFT code, but for the channel's lattice and spin–orbit shift and the glass's ε∞, which are VASP's.", "check_against_measurements": {"summary": "This method failed its check, against internal photoemission from one group on 12 channels and photoemission from seven groups on silicon. Between channels, a change in the insulator's conduction edge over the channel's valence edge was 0.68 eV off (root mean square), where 0.5 was allowed and predicting no change gives 0.70. A change of insulator was 0.69 eV off for electrons, against 0.64, and 0.87 for holes, against 0.92. Without silica, both were about twice as far off as predicting no change. Against internal photoemission, the conduction edges of insulators other than silica lay 0.5 eV too low on silicon, on average, and 0.5 eV too high on germanium. Barriers for holes were 0.7 eV too high on average, and Al₂O₃'s and HfO₂'s on silicon 0.9 to 2.3 eV too high. Nine of the alloy channels weren't compared, SiGe among them. The channel's gap, which the barrier for electrons subtracts, is unchecked, as are the density, the permittivity and the bonds.", "properties": {}}, "caveats": ["The potential feels no long-range field, and it sets where the ions near the interface end up, and so the interface's dipole. Melting eight pairs again in r²SCAN moved their mean barriers by up to 0.7 eV, and the standard errors leave that out.", "A stack has a gap if r²SCAN gives it over 0.3 eV at its one k-point. The others are averaged in, and the mean is unsound if they are the majority.", "By our own rule, a cell is partly crystallised if its cations' strongest Bragg peak is over half a perfect crystal's. Glassy ones have 0.15 to 0.4 of it, and some lie between.", "The hybrid's gaps of these glasses can miss those of real films by about 2 eV either way. Silica's is 9.9 eV against a measured 8.9 (Afanas'ev and Stesmans, 2000)."], "this_stack": {"electron_barrier_ev": 2.311, "hole_barrier_ev": 2.308, "r2scan_gap_at_one_k_point_ev": 1.49}, "mean_of_all_stacks": {"electron_barrier_ev": 2.414, "hole_barrier_ev": 2.2, "percent_with_a_gap": 100.0}, "partly_crystallised": false, "strongest_bragg_peak_of_the_cations": 0.323, "mean_atom_of_the_channel_faces": {"bonds_to_insulator_anions": 2.188, "bonds_to_insulator_cations": 0.188, "bonds_along_the_face": 0.0, "share_with_under_four_bonds": 0.0}, "largest_force_left_ev_angstrom": 0.264, "quench_ps": 14.4, "structure_from_learned_potential": {"lattice_angstrom": [[11.782, 0.0, 0.0], [0.0, 11.782, 0.0], [0.0, 0.0, 31.149]], "sites_fractional": [["Ga", 0.0061, 0.027, 0.4777], ["In", 0.2561, 0.2081, 0.4723], ["Ga", 0.0255, 0.4905, 0.4785], ["In", 0.2123, 0.7103, 0.4769], ["Ga", 0.528, 0.0054, 0.4684], ["In", 0.7369, 0.2344, 0.4754], ["Ga", 0.4876, 0.5141, 0.4684], ["In", 0.7291, 0.7269, 0.478], ["As", 0.1283, 0.3633, 0.4287], ["As", 0.3995, 0.115, 0.422], ["As", 0.1052, 0.8713, 0.433], ["As", 0.3727, 0.6335, 0.4224], ["As", 0.613, 0.3765, 0.4287], ["As", 0.8845, 0.1297, 0.4253], ["As", 0.6167, 0.8574, 0.4233], ["As", 0.889, 0.6176, 0.4336], ["Ga", 0.0031, 0.252, 0.3792], ["In", 0.2448, 0.9903, 0.3804], ["Ga", 0.9961, 0.7489, 0.3814], ["In", 0.2461, 0.4949, 0.378], ["Ga", 0.5035, 0.2529, 0.3774], ["In", 0.7501, 0.9979, 0.379], ["Ga", 0.4958, 0.7487, 0.3756], ["In", 0.7532, 0.5007, 0.3806], ["As", 0.1151, 0.125, 0.331], ["As", 0.385, 0.375, 0.331], ["As", 0.1151, 0.625, 0.331], ["As", 0.385, 0.875, 0.331], ["As", 0.6151, 0.125, 0.331], ["As", 0.885, 0.375, 0.331], ["As", 0.6151, 0.625, 0.331], ["As", 0.885, 0.875, 0.331], ["Ga", 0.0, 0.0, 0.2837], ["In", 0.25, 0.25, 0.2837], ["Ga", 0.0, 0.5, 0.2837], ["In", 0.25, 0.75, 0.2837], ["Ga", 0.5, 0.0, 0.2837], ["In", 0.75, 0.25, 0.2837], ["Ga", 0.5, 0.5, 0.2837], ["In", 0.75, 0.75, 0.2837], ["As", 0.1151, 0.375, 0.2364], ["As", 0.385, 0.125, 0.2364], ["As", 0.1151, 0.875, 0.2364], ["As", 0.385, 0.625, 0.2364], ["As", 0.6151, 0.375, 0.2364], ["As", 0.885, 0.125, 0.2364], ["As", 0.6151, 0.875, 0.2364], ["As", 0.885, 0.625, 0.2364], ["Ga", 0.0, 0.25, 0.1891], ["In", 0.25, 0.0, 0.1891], ["Ga", 0.0, 0.75, 0.1891], ["In", 0.25, 0.5, 0.1891], ["Ga", 0.5, 0.25, 0.1891], ["In", 0.75, 0.0, 0.1891], ["Ga", 0.5, 0.75, 0.1891], ["In", 0.75, 0.5, 0.1891], ["As", 0.1151, 0.125, 0.1418], ["As", 0.385, 0.375, 0.1418], ["As", 0.1151, 0.625, 0.1418], ["As", 0.385, 0.875, 0.1418], ["As", 0.6151, 0.125, 0.1418], ["As", 0.885, 0.375, 0.1418], ["As", 0.6151, 0.625, 0.1418], ["As", 0.885, 0.875, 0.1418], ["Ga", 0.992, 0.0066, 0.0949], ["In", 0.2429, 0.2593, 0.0917], ["Ga", 0.998, 0.4993, 0.0932], ["In", 0.2399, 0.7601, 0.0939], ["Ga", 0.4957, 0.0038, 0.0964], ["In", 0.7436, 0.2626, 0.0941], ["Ga", 0.4926, 0.5065, 0.0971], ["In", 0.7539, 0.7498, 0.0938], ["As", 0.1158, 0.3937, 0.0411], ["As", 0.3843, 0.1265, 0.0474], ["As", 0.099, 0.8814, 0.044], ["As", 0.3771, 0.6283, 0.0505], ["As", 0.6042, 0.392, 0.0474], ["As", 0.8832, 0.1391, 0.0487], ["As", 0.6196, 0.8875, 0.0506], ["As", 0.88, 0.6192, 0.0428], ["Ga", 0.0125, 0.2414, 0.9984], ["In", 0.2276, 0.0235, 0.0024], ["Ga", 0.0032, 0.7384, 0.9961], ["In", 0.2434, 0.5416, 0.9904], ["Ga", 0.4941, 0.2631, 0.0015], ["In", 0.716, 0.0477, 0.0046], ["Ga", 0.504, 0.7529, 0.0108], ["In", 0.707, 0.5335, 0.9956], ["Mg", 0.801, 0.4916, 0.6367], ["O", 0.8972, 0.6947, 0.8615], ["Zr", 0.703, 0.7402, 0.7077], ["Zr", 0.4798, 0.2276, 0.8557], ["O", 0.7371, 0.5693, 0.8284], ["Mg", 0.8798, 0.6126, 0.92], ["O", 0.3837, 0.1616, 0.7137], ["O", 0.5056, 0.2363, 0.6025], ["Zr", 0.8022, 0.2625, 0.7098], ["O", 0.7321, 0.924, 0.7093], ["N", 0.33, 0.6074, 0.9304], ["Mg", 0.7525, 0.7664, 0.8365], ["O", 0.4166, 0.8606, 0.5895], ["O", 0.8046, 0.9331, 0.6035], ["Mg", 0.5047, 0.2305, 0.6694], ["N", 0.8476, 0.9274, 0.8799], ["Mg", 0.674, 0.25, 0.5821], ["Mg", 0.4115, 0.4479, 0.9177], ["O", 0.5993, 0.3624, 0.5406], ["O", 0.9211, 0.9757, 0.5261], ["O", 0.8504, 0.999, 0.9616], ["Zr", 0.0141, 0.0683, 0.6924], ["O", 0.4042, 0.8282, 0.8835], ["O", 0.7942, 0.683, 0.652], ["Zr", 0.93, 0.3022, 0.5643], ["O", 0.01, 0.9321, 0.6525], ["O", 0.6118, 0.7371, 0.7641], ["Zr", 0.6851, 0.013, 0.6539], ["O", 0.4438, 0.498, 0.5852], ["O", 0.4463, 0.1148, 0.905], ["Mg", 0.2479, 0.807, 0.598], ["O", 0.966, 0.2557, 0.7448], ["Zr", 0.1716, 0.2938, 0.624], ["Mg", 0.0047, 0.8277, 0.8812], ["O", 0.6585, 0.7636, 0.8911], ["Zr", 0.2213, 0.0658, 0.8875], ["Zr", 0.1878, 0.5818, 0.6676], ["O", 0.7648, 0.4862, 0.9328], ["N", 0.1246, 0.1131, 0.4982], ["O", 0.6353, 0.4843, 0.628], ["O", 0.0123, 0.5971, 0.7875], ["O", 0.1213, 0.743, 0.6888], ["Zr", 0.2997, 0.824, 0.8295], ["O", 0.9457, 0.2599, 0.943], ["Mg", 0.2397, 0.2839, 0.9496], ["Zr", 0.9066, 0.2669, 0.8072], ["Mg", 0.982, 0.9168, 0.5848], ["O", 0.1985, 0.9795, 0.8301], ["Zr", 0.2464, 0.8234, 0.7215], ["O", 0.2601, 0.3754, 0.5727], ["O", 0.317, 0.161, 0.8394], ["N", 0.4872, 0.0163, 0.6495], ["Zr", 0.1758, 0.5868, 0.8985], ["O", 0.2569, 0.4055, 0.771], ["Mg", 0.8117, 0.9926, 0.7585], ["Zr", 0.5016, 0.7841, 0.5395], ["Zr", 0.9161, 0.5313, 0.8346], ["O", 0.8626, 0.1191, 0.6756], ["Mg", 0.6228, 0.2249, 0.7828], ["N", 0.1226, 0.5793, 0.5154], ["O", 0.9781, 0.0039, 0.7494], ["O", 0.5746, 0.6912, 0.5879], ["O", 0.1689, 0.23, 0.8926], ["Zr", 0.482, 0.5243, 0.6512], ["O", 0.8932, 0.725, 0.7217], ["O", 0.3697, 0.6811, 0.8063], ["O", 0.1507, 0.9262, 0.5715], ["O", 0.7833, 0.5888, 0.573], ["Zr", 0.2215, 0.3183, 0.828], ["Mg", 0.7336, 0.0396, 0.8455], ["Mg", 0.4531, 0.9563, 0.9288], ["O", 0.2312, 0.4195, 0.6609], ["Zr", 0.021, 0.5865, 0.5802], ["Zr", 0.6631, 0.4869, 0.7724], ["O", 0.5954, 0.121, 0.8328], ["O", 0.3595, 0.6574, 0.645], ["O", 0.7184, 0.9167, 0.8034], ["O", 0.9334, 0.4158, 0.5175], ["O", 0.1792, 0.1928, 0.7791], ["Mg", 0.4106, 0.5285, 0.8295], ["O", 0.4792, 0.9519, 0.5218], ["O", 0.6238, 0.9711, 0.9404], ["O", 0.599, 0.6658, 0.9732], ["O", 0.7687, 0.1499, 0.8955], ["Zr", 0.6589, 0.4546, 0.8743], ["O", 0.1844, 0.7714, 0.7801], ["O", 0.4275, 0.8141, 0.9652], ["Mg", 0.1273, 0.3176, 0.7311], ["N", 0.1772, 0.6312, 0.5989], ["O", 0.4919, 0.5087, 0.7709], ["Zr", 0.6236, 0.5213, 0.5638], ["O", 0.0025, 0.5228, 0.8944], ["O", 0.0514, 0.3603, 0.8314], ["Zr", 0.3326, 0.1003, 0.7745], ["Mg", 0.4138, 0.3699, 0.746], ["Zr", 0.5055, 0.6987, 0.9138], ["O", 0.6183, 0.3635, 0.8215], ["O", 0.6245, 0.1882, 0.9819], ["O", 0.6641, 0.34, 0.738], ["O", 0.5975, 0.309, 0.9032], ["O", 0.4592, 0.388, 0.6859], ["N", 0.6916, 0.8309, 0.5327], ["Zr", 0.9211, 0.0702, 0.9075], ["O", 0.579, 0.6147, 0.5044], ["Zr", 0.4603, 0.8063, 0.6535], ["N", 0.3574, 0.1642, 0.5342], ["Mg", 0.0748, 0.0568, 0.7963], ["Mg", 0.2724, 0.792, 0.9359], ["O", 0.7432, 0.574, 0.7265], ["Zr", 0.2805, 0.547, 0.554], ["O", 0.0723, 0.9868, 0.902], ["Zr", 0.9625, 0.7613, 0.664], ["O", 0.4501, 0.2357, 0.7848], ["Mg", 0.7946, 0.3035, 0.9196], ["O", 0.4045, 0.9426, 0.7945], ["O", 0.9634, 0.1297, 0.8382], ["O", 0.1226, 0.2046, 0.6803], ["Zr", 0.3206, 0.0506, 0.6693], ["Zr", 0.4613, 0.0628, 0.5826], ["O", 0.171, 0.7602, 0.8796], ["Mg", 0.5629, 0.888, 0.7822], ["N", 0.5206, 0.5512, 0.8815], ["O", 0.2851, 0.8786, 0.6562], ["O", 0.8643, 0.4117, 0.688], ["O", 0.6417, 0.0721, 0.5856], ["O", 0.6587, 0.0738, 0.4897], ["O", 0.8421, 0.3709, 0.8612], ["O", 0.6598, 0.1742, 0.678], ["O", 0.9458, 0.7507, 0.5932], ["O", 0.4191, 0.822, 0.7184], ["O", 0.1474, 0.1707, 0.9806], ["O", 0.3923, 0.3366, 0.9656], ["Zr", 0.7622, 0.8663, 0.9294], ["O", 0.218, 0.5283, 0.8393], ["O", 0.2868, 0.6275, 0.7243], ["Zr", 0.7535, 0.9999, 0.5402], ["O", 0.059, 0.1898, 0.5858], ["O", 0.5487, 0.6595, 0.6864], ["O", 0.3842, 0.4459, 0.5052], ["O", 0.0385, 0.4155, 0.598], ["O", 0.1303, 0.6833, 0.9664], ["O", 0.8054, 0.342, 0.6028], ["O", 0.3698, 0.3737, 0.8599], ["O", 0.7799, 0.1652, 0.7734], ["O", 0.9996, 0.5896, 0.6526], ["O", 0.1755, 0.4313, 0.9344], ["Mg", 0.0401, 0.3549, 0.9011], ["Mg", 0.4576, 0.6671, 0.7477], ["Zr", 0.4197, 0.32, 0.5535], ["O", 0.8979, 0.7556, 0.9508], ["Zr", 0.1857, 0.5842, 0.7757], ["Zr", 0.1863, 0.0876, 0.5583], ["O", 0.0963, 0.4999, 0.7232], ["O", 0.2275, 0.9974, 0.7284], ["O", 0.8593, 0.4382, 0.7783], ["O", 0.8011, 0.1936, 0.5378], ["Mg", 0.6135, 0.1383, 0.9225], ["N", 0.2829, 0.1406, 0.6156], ["Zr", 0.7445, 0.7587, 0.5956], ["O", 0.6351, 0.8366, 0.6458], ["O", 0.3442, 0.7027, 0.5292], ["O", 0.2792, 0.971, 0.9396], ["Zr", 0.9226, 0.5429, 0.7279]]}, "structure_after_r2scan": {"lattice_angstrom": [[11.782, 0.0, 0.0], [0.0, 11.782, 0.0], [0.0, 0.0, 31.149]], "sites_fractional": [["Ga", 0.0022, 0.0235, 0.477], ["In", 0.2537, 0.2037, 0.4721], ["Ga", 0.0219, 0.4804, 0.4773], ["In", 0.2066, 0.7034, 0.4779], ["Ga", 0.5271, 0.0004, 0.4678], ["In", 0.7213, 0.2411, 0.4837], ["Ga", 0.4842, 0.5105, 0.466], ["In", 0.7282, 0.7216, 0.4768], ["As", 0.1285, 0.3585, 0.4277], ["As", 0.3993, 0.1136, 0.4216], ["As", 0.1027, 0.8672, 0.4329], ["As", 0.3698, 0.6367, 0.4226], ["As", 0.6103, 0.3732, 0.4281], ["As", 0.8764, 0.1379, 0.4292], ["As", 0.6189, 0.8559, 0.4223], ["As", 0.8894, 0.6148, 0.4331], ["Ga", 0.9991, 0.2486, 0.3799], ["In", 0.2437, 0.9888, 0.381], ["Ga", 0.9953, 0.7467, 0.3808], ["In", 0.2461, 0.4944, 0.3783], ["Ga", 0.5019, 0.2512, 0.377], ["In", 0.7533, 0.0016, 0.3803], ["Ga", 0.4955, 0.7485, 0.3755], ["In", 0.7514, 0.4986, 0.3809], ["As", 0.1151, 0.125, 0.331], ["As", 0.385, 0.375, 0.331], ["As", 0.1151, 0.625, 0.331], ["As", 0.385, 0.875, 0.331], ["As", 0.6151, 0.125, 0.331], ["As", 0.885, 0.375, 0.331], ["As", 0.6151, 0.625, 0.331], ["As", 0.885, 0.875, 0.331], ["Ga", 0.0, 0.0, 0.2837], ["In", 0.25, 0.25, 0.2837], ["Ga", 0.0, 0.5, 0.2837], ["In", 0.25, 0.75, 0.2837], ["Ga", 0.5, 0.0, 0.2837], ["In", 0.75, 0.25, 0.2837], ["Ga", 0.5, 0.5, 0.2837], ["In", 0.75, 0.75, 0.2837], ["As", 0.1151, 0.375, 0.2364], ["As", 0.385, 0.125, 0.2364], ["As", 0.1151, 0.875, 0.2364], ["As", 0.385, 0.625, 0.2364], ["As", 0.6151, 0.375, 0.2364], ["As", 0.885, 0.125, 0.2364], ["As", 0.6151, 0.875, 0.2364], ["As", 0.885, 0.625, 0.2364], ["Ga", 0.0, 0.25, 0.1891], ["In", 0.25, 0.0, 0.1891], ["Ga", 0.0, 0.75, 0.1891], ["In", 0.25, 0.5, 0.1891], ["Ga", 0.5, 0.25, 0.1891], ["In", 0.75, 0.0, 0.1891], ["Ga", 0.5, 0.75, 0.1891], ["In", 0.75, 0.5, 0.1891], ["As", 0.1151, 0.125, 0.1418], ["As", 0.385, 0.375, 0.1418], ["As", 0.1151, 0.625, 0.1418], ["As", 0.385, 0.875, 0.1418], ["As", 0.6151, 0.125, 0.1418], ["As", 0.885, 0.375, 0.1418], ["As", 0.6151, 0.625, 0.1418], ["As", 0.885, 0.875, 0.1418], ["Ga", 0.9927, 0.005, 0.0937], ["In", 0.2471, 0.2556, 0.0913], ["Ga", 0.9997, 0.4982, 0.0923], ["In", 0.2423, 0.7569, 0.0933], ["Ga", 0.499, 0.001, 0.0953], ["In", 0.7479, 0.258, 0.0937], ["Ga", 0.495, 0.5038, 0.0962], ["In", 0.7553, 0.7491, 0.0928], ["As", 0.1223, 0.3923, 0.0415], ["As", 0.3894, 0.1247, 0.0461], ["As", 0.1016, 0.8778, 0.0434], ["As", 0.3792, 0.6247, 0.0496], ["As", 0.6079, 0.387, 0.0473], ["As", 0.884, 0.1353, 0.0465], ["As", 0.6221, 0.886, 0.0482], ["As", 0.8836, 0.6191, 0.0412], ["Ga", 0.0228, 0.2388, 0.9994], ["In", 0.2338, 0.0168, 0.0016], ["Ga", 0.0107, 0.7359, 0.9931], ["In", 0.2563, 0.5309, 0.9874], ["Ga", 0.4979, 0.262, 0.999], ["In", 0.7141, 0.0479, 1.0], ["Ga", 0.5074, 0.7467, 0.0096], ["In", 0.7103, 0.5292, 0.9957], ["Mg", 0.7996, 0.4852, 0.6364], ["O", 0.8967, 0.6895, 0.8593], ["Zr", 0.7022, 0.7228, 0.705], ["Zr", 0.4655, 0.2193, 0.8563], ["O", 0.7378, 0.5637, 0.8259], ["Mg", 0.8809, 0.6107, 0.9183], ["O", 0.3826, 0.1526, 0.7123], ["O", 0.501, 0.2263, 0.5999], ["Zr", 0.802, 0.2547, 0.7051], ["O", 0.6893, 0.9165, 0.7142], ["N", 0.3372, 0.5998, 0.9275], ["Mg", 0.743, 0.7507, 0.8329], ["O", 0.4212, 0.8525, 0.5882], ["O", 0.8038, 0.9257, 0.6026], ["Mg", 0.505, 0.2189, 0.6664], ["N", 0.853, 0.9316, 0.8772], ["Mg", 0.6761, 0.2395, 0.5921], ["Mg", 0.425, 0.4377, 0.9151], ["O", 0.6092, 0.3469, 0.5377], ["O", 0.9213, 0.9666, 0.5255], ["O", 0.8532, 0.9987, 0.9597], ["Zr", 0.013, 0.0538, 0.6964], ["O", 0.4089, 0.8212, 0.8812], ["O", 0.7952, 0.6676, 0.6489], ["Zr", 0.9311, 0.2929, 0.5626], ["O", 0.0064, 0.9233, 0.6539], ["O", 0.6167, 0.7124, 0.7619], ["Zr", 0.678, 0.0014, 0.6531], ["O", 0.4453, 0.4841, 0.582], ["O", 0.4133, 0.1102, 0.9049], ["Mg", 0.2518, 0.7944, 0.5958], ["O", 0.9527, 0.242, 0.7451], ["Zr", 0.1708, 0.2822, 0.6229], ["Mg", 0.0066, 0.8243, 0.8808], ["O", 0.6656, 0.7567, 0.8913], ["Zr", 0.2287, 0.0619, 0.8873], ["Zr", 0.1887, 0.5697, 0.6661], ["O", 0.7669, 0.48, 0.9325], ["N", 0.1254, 0.1034, 0.4974], ["O", 0.6345, 0.4703, 0.6247], ["O", 0.0138, 0.5922, 0.7842], ["O", 0.123, 0.7332, 0.687], ["Zr", 0.3046, 0.8166, 0.8276], ["O", 0.9598, 0.2602, 0.9439], ["Mg", 0.2448, 0.2788, 0.9485], ["Zr", 0.8997, 0.2589, 0.8091], ["Mg", 0.9815, 0.909, 0.5844], ["O", 0.2061, 0.9719, 0.8287], ["Zr", 0.2497, 0.8118, 0.7198], ["O", 0.2615, 0.3603, 0.5693], ["O", 0.3091, 0.1571, 0.8353], ["N", 0.4917, 0.0098, 0.6493], ["Zr", 0.18, 0.5828, 0.8975], ["O", 0.26, 0.3964, 0.7695], ["Mg", 0.807, 0.9816, 0.7558], ["Zr", 0.5013, 0.7733, 0.5377], ["Zr", 0.9203, 0.5278, 0.8332], ["O", 0.8471, 0.0832, 0.6884], ["Mg", 0.6283, 0.2129, 0.7883], ["N", 0.1187, 0.5687, 0.5149], ["O", 0.98, 0.9881, 0.7527], ["O", 0.575, 0.6799, 0.5862], ["O", 0.1733, 0.2261, 0.8919], ["Zr", 0.4806, 0.5083, 0.6485], ["O", 0.8866, 0.7201, 0.7193], ["O", 0.371, 0.6709, 0.8032], ["O", 0.1512, 0.9154, 0.5711], ["O", 0.7821, 0.5817, 0.5683], ["Zr", 0.2171, 0.3127, 0.8253], ["Mg", 0.7393, 0.0333, 0.8401], ["Mg", 0.4546, 0.9527, 0.9278], ["O", 0.2404, 0.4117, 0.6557], ["Zr", 0.023, 0.5791, 0.5791], ["Zr", 0.6676, 0.4787, 0.7717], ["O", 0.5974, 0.1191, 0.8465], ["O", 0.3618, 0.6448, 0.6418], ["O", 0.7137, 0.9018, 0.8018], ["O", 0.9273, 0.395, 0.512], ["O", 0.1743, 0.184, 0.7755], ["Mg", 0.4135, 0.5216, 0.8278], ["O", 0.4735, 0.9401, 0.5192], ["O", 0.6266, 0.975, 0.9356], ["O", 0.5984, 0.6546, 0.9725], ["O", 0.7835, 0.1635, 0.895], ["Zr", 0.6607, 0.4458, 0.8738], ["O", 0.188, 0.7623, 0.7778], ["O", 0.4343, 0.808, 0.9632], ["Mg", 0.116, 0.3044, 0.7309], ["N", 0.1786, 0.6218, 0.5975], ["O", 0.4959, 0.4927, 0.7693], ["Zr", 0.6265, 0.5105, 0.5609], ["O", 0.0061, 0.5204, 0.8935], ["O", 0.0504, 0.3579, 0.8295], ["Zr", 0.3304, 0.0885, 0.7728], ["Mg", 0.4168, 0.3526, 0.7454], ["Zr", 0.5099, 0.6935, 0.9124], ["O", 0.6309, 0.3573, 0.8201], ["O", 0.6244, 0.1885, 0.9762], ["O", 0.6744, 0.3165, 0.7389], ["O", 0.5702, 0.3131, 0.9019], ["O", 0.4657, 0.3749, 0.6852], ["N", 0.6904, 0.8236, 0.5316], ["Zr", 0.9283, 0.0718, 0.9066], ["O", 0.5773, 0.6073, 0.5027], ["Zr", 0.4631, 0.7892, 0.6514], ["N", 0.3578, 0.1518, 0.5333], ["Mg", 0.075, 0.0492, 0.7987], ["Mg", 0.2761, 0.7853, 0.9352], ["O", 0.7453, 0.5549, 0.7215], ["Zr", 0.2797, 0.5332, 0.5527], ["O", 0.077, 0.9838, 0.9014], ["Zr", 0.964, 0.7501, 0.6625], ["O", 0.4585, 0.2168, 0.785], ["Mg", 0.8159, 0.311, 0.9215], ["O", 0.4078, 0.9347, 0.7893], ["O", 0.9768, 0.1336, 0.8399], ["O", 0.1053, 0.2017, 0.6782], ["Zr", 0.3234, 0.0375, 0.6681], ["Zr", 0.4613, 0.0506, 0.5802], ["O", 0.175, 0.7543, 0.8776], ["Mg", 0.5706, 0.8769, 0.768], ["N", 0.5271, 0.5482, 0.8781], ["O", 0.2912, 0.8644, 0.6544], ["O", 0.8709, 0.3991, 0.6859], ["O", 0.6356, 0.0553, 0.5847], ["O", 0.6537, 0.0719, 0.4911], ["O", 0.8453, 0.3728, 0.8611], ["O", 0.6722, 0.184, 0.6608], ["O", 0.9463, 0.743, 0.5923], ["O", 0.4256, 0.8084, 0.7164], ["O", 0.1555, 0.166, 0.9811], ["O", 0.3916, 0.3413, 0.9667], ["Zr", 0.7676, 0.8685, 0.9257], ["O", 0.2161, 0.5233, 0.8372], ["O", 0.2883, 0.6168, 0.7216], ["Zr", 0.7543, 0.9947, 0.5399], ["O", 0.0594, 0.1802, 0.5838], ["O", 0.5497, 0.6425, 0.6832], ["O", 0.3833, 0.4363, 0.5023], ["O", 0.0412, 0.4074, 0.5942], ["O", 0.1382, 0.6782, 0.9648], ["O", 0.8118, 0.3391, 0.6023], ["O", 0.3672, 0.3699, 0.857], ["O", 0.778, 0.1383, 0.7865], ["O", 0.0015, 0.5789, 0.6514], ["O", 0.1782, 0.4273, 0.9342], ["Mg", 0.0498, 0.3526, 0.9006], ["Mg", 0.4585, 0.6504, 0.7458], ["Zr", 0.4222, 0.3083, 0.5502], ["O", 0.9073, 0.7564, 0.9471], ["Zr", 0.1876, 0.5757, 0.7742], ["Zr", 0.1866, 0.0758, 0.5573], ["O", 0.0974, 0.4854, 0.7213], ["O", 0.2243, 0.9865, 0.7246], ["O", 0.8621, 0.433, 0.7771], ["O", 0.8007, 0.1794, 0.5419], ["Mg", 0.6254, 0.1408, 0.9148], ["N", 0.279, 0.1286, 0.6159], ["Zr", 0.7448, 0.7499, 0.5935], ["O", 0.6395, 0.8231, 0.6442], ["O", 0.3413, 0.692, 0.5295], ["O", 0.2787, 0.9583, 0.9398], ["Zr", 0.9244, 0.5328, 0.7269]]}, "definitions": "The barrier for holes is the channel's valence edge less the insulator's, and that for electrons is the insulator's conduction edge less the channel's. By our own rule, the glass's valence edge passes over one filled level for every 20 anions, which in oxides usually puts it 0.2 to 0.7 eV under the highest, and with nitrogen can put it further. Its conduction edge passes over up to as many empty levels that are spread over fewer than ten atoms.", "run_times": ["r²SCAN and HSE06 on the channel's crystal in our DFT code (8 atoms): 279 s on 16 vCPUs (AMD EPYC).", "melt, quench and vibrations of the glass with PET-MAD, 6 runs (109 atoms): 969 to 1,098 s each on 4 vCPUs (Intel Xeon).", "r²SCAN relaxation of the glass in our DFT code, 6 runs (109 atoms): 241 to 505 s each on 16 vCPUs (AMD EPYC, Intel Xeon).", "levels of the glass in our DFT code, once with HSE06 and twice with dielectric-dependent PBE0, 6 runs (109 atoms): 255 to 467 s each on 16 vCPUs (AMD EPYC, Intel Xeon).", "melt and quench of the insulator on the channel with PET-MAD, 10 runs (251 atoms): 549 to 1,297 s each on 16 vCPUs (AMD EPYC, Intel Xeon).", "r²SCAN relaxation of the stack in our DFT code, 10 runs (251 atoms): 328 to 954 s each on 16 vCPUs (AMD EPYC, Intel Xeon)."]}